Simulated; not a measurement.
{"what": "The least recoil energy that knocks Si off a surface, as in sputtering and in the ion step of plasma atomic layer etching", "surface": "4H-SiC(000-1), with one H on each top C atom", "kick": "It's given to the Si atom, along the outward normal.", "series": "Other records change the material, its ending, the modifier, its coverage, the kicked atoms or the angle.", "method": "Born–Oppenheimer molecular dynamics in plane-wave PAW DFT, with r²SCAN in VASP, a cutoff of 400 eV and no dipole correction. It has a shifted 2×2 mesh, Gaussian smearing of 0.08 eV, whose free energy it follows, and the PAW files C, H and Si.", "search": "The kicked atoms are given one common velocity, and the rest start still, at 0 K. Velocity Verlet moves them on VASP's forces, with no thermostat and a time step that keeps each move under about 0.1 Å. As bonds stretch, the electrons are solved again from spin-polarised starts, and a lower state is taken. A trial near the threshold then goes back to about where that state became the lower. The energy that it still gains is added to the outward motion of the kicked atoms and their ligands. A trial ends once the leading atom has turned back, or has come clear, with whatever it carries, by 2.5 Å more than the covalent radii's sum and at least 4 Å, or by 0.8 Å less once it's over the whole slab and pulled by under 0.2 eV/Å. One that does neither in 1.6 ps or 700 steps, or that nears the slab's next image, counts as not leaving. One that is clear counts as leaving if it has energy to spare. That is its kinetic energy along the normal, less the binding that remains and the numerical drift of the total energy, of which a hot molecule, or one with atoms that weren't kicked, is charged only its rise's share. The binding comes from the slab and the fragment calculated apart, each neutral and as it stands. Kicks are tried until one that takes it off and one that doesn't lie within 6%. That assumes that a stronger kick never does less, which can fail where the atom runs into others or can take them with it. Where that seemed likely, a weaker kick was tried too.", "limits": "This is one site and one direction, and counts only the first flight. What leaves is taken to be neutral, and the electrons stay in their lowest state that was found. Their total spin is free to change, which a real flight may be too quick for, and would then cost more. There are no vibrations, which would spread the threshold, and no spin–orbit coupling, which would lower it for a heavy open-shell atom. It isn't the ion energy at which sputtering begins, since an ion passes on only part of its energy, and that has to be turned outwards.", "check_against_measurements": "Three thresholds in r²SCAN were checked against electron-beam damage. A threshold's largest part is the energy to free an atom, which was checked by 24 elements' cohesive energies, without zero-point or spin–orbit terms. In r²SCAN those are a mean of 0.36 eV (6%) off, and the differences between elements 0.51 eV (25%), of which 94% have the right sign. The three thresholds meet the marks that were set beforehand, and those differences miss theirs, of 20%. Neither check has a surface of this sort, so it's unchecked.", "slab": "C₄₈H₂₄Si₄₈, over 98 Å². The slab was cut from the bulk crystal, with 4 bilayers and an H-capped back. The lowest bilayer and its H are held. It ends on a hexagonally stacked bilayer, which is one of this polytype's two sorts of terrace. Its lattice is r²SCAN+rVV10's, from our DFT code. Its free atoms were relaxed in r²SCAN in VASP, to a largest force of 0.03 eV/Å.", "threshold_in_r²SCAN": {"eV": 17.3, "between_eV": [16.88, 17.81], "found": "as the middle of those two kicks, to within 2.7%", "the_Si_leaves_just_above_it_as": "Si", "ratio_to_the_frozen_removal_energy": 1.31}, "the_kicked_atoms": {"about": "In r²SCAN, before the kick. Bonds are judged by distance, up to 1.25 times the covalent radii's sum, but none is counted between a compound's cations, and only one for an H on a non-metal. Bader's charges scatter by about 0.1 e between like atoms, and divide a bond between the host's own atoms unreliably.", "kicked_mass_Da": 28.1, "depth_of_the_Si_under_the_highest_atom_Å": 1.7, "bonds_to_the_rest_Å": {"Si–C": [1.87, 1.87, 1.87, 1.89]}, "Bader_charges_e": {"the_kicked_Si": 2.74, "mean_of_the_atoms_that_hold_it": {"C": -2.25}}, "the_slab's_gap_on_these_k_points_eV": 3.26}, "frozen_removal_energy": {"about": "The energy to take the kicked atoms far away with every atom frozen, theirs and the slab's, as single points on the r²SCAN structure. The slab and the free atoms are each neutral, and each the lowest that a few starting spins led to. The other methods start from r²SCAN's electronic states, and only rVV10 has long-range dispersion. Nothing relaxes, so it's more than a desorption energy.", "eV": {"r²SCAN": 13.21, "r²SCAN+rVV10": 13.4, "PBEsol": 13.98, "RPBE": 12.48, "HSE06": 13.7}, "the_methods": "agree that it costs energy", "spread_eV": 1.5, "spread_%_of_r²SCAN's": 11.4, "moments_in_r²SCAN_μB": {"free Si": 2, "the slab that is left": 0.0}}, "trials_in_r²SCAN": [{"kick_eV": 16.88, "outcome": "the Si turned back", "after_fs": 84, "steps_calculated": 73, "highest_rise_Å": 3.5, "gained_by_changes_of_spin_state_eV": 0.12, "drift_of_the_total_energy_%_of_the_kick": 0.5}, {"kick_eV": 17.81, "outcome": "Si leaves", "after_fs": 116, "steps_calculated": 98, "highest_rise_Å": 4.57, "kinetic_energy_along_the_normal_eV": 0.27, "binding_that_remains_eV": -0.08, "spare_eV": 0.24, "gained_by_changes_of_spin_state_eV": 0.05, "drift_of_the_total_energy_%_of_the_kick": 0.6}, {"kick_eV": 18.79, "outcome": "Si leaves", "after_fs": 88, "steps_calculated": 75, "highest_rise_Å": 4.73, "kinetic_energy_along_the_normal_eV": 1.27, "binding_that_remains_eV": 0.1, "spare_eV": 1.08, "gained_by_changes_of_spin_state_eV": 0.05, "drift_of_the_total_energy_%_of_the_kick": 0.5}], "the_slowest_flight_that_left": {"about": "In r²SCAN, after the kick of 17.81 eV. The rise, the kinetic energy and the pull are along the normal, for the centre of mass of the kicked atoms with any ligands that hung on them, less any that have broken away. Their moment is that within the PAW spheres, which hold only part of it.", "columns": ["fs", "rise_Å", "kinetic_energy_eV", "the_cell's_potential_energy_eV", "pull_back_eV_per_Å", "moment_μB"], "rows": [[4.98, 0.54, 15.49, 2.21, 6.61, 0.0], [10.49, 1.07, 12.21, 4.26, 3.92, 0.18], [15.54, 1.52, 10.61, 5.18, 4.13, 0.26], [22.23, 2.05, 7.84, 8.3, 6.08, 0.21], [30.23, 2.57, 4.76, 10.76, 4.97, 0.01], [39.55, 3.03, 2.59, 13.62, 4.19, 0.06], [54.55, 3.53, 0.98, 15.03, 2.52, 0.32], [78.99, 4.01, 0.38, 14.85, 0.07, 0.56], [111.68, 4.51, 0.29, 14.81, 0.25, 0.56]], "hardest_pull_eV_per_Å": 6.82, "at_a_rise_of_Å": 0.63, "as_Si_comes_clear": {"angle_from_the_normal_deg": 23, "kinetic_energy_of_its_sideways_motion_eV": 0.05, "kinetic_energy_of_the_slab_eV": 2.35, "largest_move_of_an_atom_of_the_slab_Å": 1.61}}, "least_energy_of_a_particle_that_could_give_the_kick": {"about": "By the kinematics of one elastic head-on collision, from the r²SCAN threshold. They hold only for one direct hit from behind the atom, as by an electron that has crossed a thin foil, and aren't thresholds for a plasma's ions.", "an_ion_eV": {"He": 39.7, "Ne": 17.8, "Ar": 17.9, "Kr": 23.1, "Xe": 29.9}, "an_electron_keV": 188.0}, "tests_of_the_method": {"The frozen removal energy in r²SCAN on a Γ-centred 3×3 mesh": {"eV": 13.21, "difference_eV": 0.0, "difference_%": 0.0}}, "structure": {"about": "In Å, with atoms counted from 0.", "cell": [[10.652, 0.0, 0.0], [-5.326, 9.225, 0.0], [0.0, 0.0, 24.7]], "symbols": ["Si", "Si", "Si", "Si", "Si", "Si", "Si", "Si", "Si", "Si", "Si", "Si", "C", "C", "C", "C", "C", "C", "C", "C", "C", "C", "C", "C", "Si", "Si", "Si", "Si", "Si", "Si", "Si", "Si", "Si", "Si", "Si", "Si", "C", "C", "C", "C", "C", "C", "C", "C", "C", "C", "C", "C", "Si", "Si", "Si", "Si", "Si", "Si", "Si", "Si", "Si", "Si", "Si", "Si", "C", "C", "C", "C", "C", "C", "C", "C", "C", "C", "C", "C", "Si", "Si", "Si", "Si", "Si", "Si", "Si", "Si", "Si", "Si", "Si", "Si", "C", "C", "C", "C", "C", "C", "C", "C", "C", "C", "C", "C", "H", "H", "H", "H", "H", "H", "H", "H", "H", "H", "H", "H", "H", "H", "H", "H", "H", "H", "H", "H", "H", "H", "H", "H"], "positions": [[-2.663, 4.612, 3.491], [-2.663, 7.687, 3.491], [0.0, 0.0, 3.491], [0.0, 3.075, 3.491], [0.0, 6.15, 3.491], [2.663, 1.537, 3.491], [2.663, 4.612, 3.491], [2.663, 7.687, 3.491], [5.326, 0.0, 3.491], [5.326, 3.075, 3.491], [5.326, 6.15, 3.491], [7.989, 1.537, 3.491], [-1.775, 6.15, 4.114], [3.551, 0.0, 4.114], [0.888, 1.537, 4.114], [0.888, 4.612, 4.114], [0.888, 7.687, 4.114], [3.551, 3.075, 4.114], [3.551, 6.15, 4.114], [8.876, 0.0, 4.114], [6.214, 1.537, 4.114], [6.214, 4.612, 4.114], [-4.438, 7.687, 4.114], [-1.775, 3.075, 4.114], [-1.775, 6.15, 6.007], [3.551, 0.0, 6.007], [0.888, 1.537, 6.007], [0.888, 4.612, 6.007], [0.888, 7.687, 6.007], [3.551, 3.075, 6.007], [3.551, 6.15, 6.007], [8.876, 0.0, 6.007], [6.214, 1.537, 6.007], [6.214, 4.612, 6.007], [-4.438, 7.687, 6.007], [-1.775, 3.075, 6.007], [-2.663, 4.612, 6.638], [-2.663, 7.687, 6.638], [0.0, 0.0, 6.638], [0.0, 3.075, 6.638], [0.0, 6.15, 6.638], [2.663, 1.537, 6.638], [2.663, 4.612, 6.638], [2.663, 7.687, 6.638], [5.326, 0.0, 6.638], [5.326, 3.075, 6.638], [5.326, 6.15, 6.638], [7.989, 1.537, 6.638], [-2.663, 4.612, 8.525], [-2.663, 7.687, 8.525], [0.0, 0.0, 8.525], [0.0, 3.075, 8.525], [0.0, 6.15, 8.525], [2.663, 1.537, 8.525], [2.663, 4.612, 8.525], [2.663, 7.687, 8.525], [5.326, 0.0, 8.525], [5.326, 3.075, 8.525], [5.326, 6.15, 8.525], [7.989, 1.537, 8.525], [-0.888, 4.612, 9.152], [-0.888, 7.687, 9.152], [1.775, 0.0, 9.152], [1.775, 3.075, 9.152], [1.775, 6.15, 9.152], [4.438, 1.537, 9.152], [4.438, 4.612, 9.152], [4.438, 7.687, 9.152], [7.101, 0.0, 9.152], [7.101, 3.075, 9.152], [-3.551, 6.15, 9.152], [-0.888, 1.537, 9.152], [-0.888, 4.612, 11.045], [-0.888, 7.687, 11.045], [1.775, 0.0, 11.045], [1.775, 3.075, 11.045], [1.775, 6.15, 11.045], [4.438, 1.537, 11.045], [4.438, 4.612, 11.045], [4.438, 7.687, 11.045], [7.101, 0.0, 11.045], [7.101, 3.075, 11.045], [-3.551, 6.15, 11.045], [-0.888, 1.538, 11.045], [-2.663, 4.612, 11.639], [-2.663, 7.687, 11.639], [0.0, 0.0, 11.639], [0.0, 3.075, 11.639], [0.0, 6.15, 11.639], [2.663, 1.538, 11.639], [2.663, 4.612, 11.639], [2.663, 7.687, 11.639], [5.326, 0.0, 11.639], [5.326, 3.075, 11.639], [5.326, 6.15, 11.639], [7.989, 1.537, 11.639], [-2.663, 4.612, 2.0], [-2.663, 7.687, 2.0], [0.0, 0.0, 2.0], [0.0, 3.075, 2.0], [0.0, 6.15, 2.0], [2.663, 1.537, 2.0], [2.663, 4.612, 2.0], [2.663, 7.687, 2.0], [5.326, 0.0, 2.0], [5.326, 3.075, 2.0], [5.326, 6.15, 2.0], [7.989, 1.537, 2.0], [-2.663, 4.612, 12.741], [-2.663, 7.687, 12.741], [0.0, 0.0, 12.741], [0.0, 3.075, 12.741], [0.0, 6.15, 12.741], [2.663, 1.538, 12.741], [2.662, 4.613, 12.741], [2.663, 7.687, 12.741], [5.326, 0.0, 12.741], [5.325, 3.075, 12.741], [5.326, 6.15, 12.741], [7.989, 1.538, 12.741]], "held_atoms": [0, 1, 2, 3, 4, 5, 6, 7, 8, 9, 10, 11, 12, 13, 14, 15, 16, 17, 18, 19, 20, 21, 22, 23, 96, 97, 98, 99, 100, 101, 102, 103, 104, 105, 106, 107], "kicked_atoms": [72], "direction_of_the_kick": [0, 0, 1], "moves_of_over_0.2_Å_by_the_end_of_the_trial_at_17.81_eV": {"Si 48": [-0.04, 0.01, 0.24], "Si 51": [0.03, -0.03, 0.24], "Si 52": [0.04, 0.07, 0.2], "Si 72": [-0.2, -0.33, 4.57], "Si 80": [-0.02, -0.03, 0.2], "C 86": [-0.01, -0.04, 0.21], "C 89": [0.05, 0.01, 0.21], "C 93": [-0.03, -0.03, 0.22], "C 94": [-0.02, 0.05, 0.21], "H 108": [0.92, 0.0, -1.32], "H 110": [-0.04, -0.07, 0.21], "H 111": [-0.46, 0.8, -1.31], "H 112": [-0.43, -0.74, -0.75], "H 113": [0.07, 0.01, 0.2], "H 117": [-0.04, -0.07, 0.21], "H 118": [-0.02, 0.07, 0.21]}}, "run_times": ["r²SCAN relaxation in VASP (120 atoms): 406 s on 32 vCPUs (AMD EPYC).", "single point in VASP (r²SCAN), 6 runs (119 to 120 atoms): 138 to 1,132 s each on 32 vCPUs (AMD EPYC, Intel Xeon).", "single points of a free atom or molecule in VASP, in several spin states (r²SCAN) (1 atoms): 33 s on 16 vCPUs (AMD EPYC).", "a leg of a r²SCAN trajectory in VASP, 11 runs (120 atoms): 2,077 to 5,623 s each on 32 vCPUs (AMD EPYC, Intel Xeon).", "single points in VASP (r²SCAN, r²SCAN+rVV10, PBEsol, RPBE), 2 runs (119 to 120 atoms): 189 to 356 s each on 32 vCPUs (AMD EPYC, Intel Xeon).", "single points of a free atom or molecule in VASP, in several spin states (r²SCAN, r²SCAN+rVV10, PBEsol, RPBE) (1 atoms): 51 s on 16 vCPUs (AMD EPYC).", "r²SCAN single point in VASP, with Bader's charges by critic2 (120 atoms): 184 s on 32 vCPUs (AMD EPYC).", "single points in VASP (r²SCAN, HSE06), 2 runs (119 to 120 atoms): 1,724 to 2,072 s each on 32 vCPUs (Intel Xeon).", "single points of a free atom or molecule in VASP, in several spin states (r²SCAN, HSE06) (1 atoms): 46 s on 16 vCPUs (AMD EPYC)."]}